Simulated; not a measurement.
{"formula": "SrPb5Se6", "space_group": "C2/m", "property": "relaxed structure and formation energy", "method": {"name": "r²SCAN+rVV10", "program": "dft"}, "notes": ["A learned potential took the relaxation's first steps, and DFT finished it. No distortion of lower symmetry was looked for, except any that an order of spins or orbitals brings, so the crystal may be unstable against one.", "The values with spin–orbit coupling rest on a further run, with no atom moved. All the others leave it out. In our tests on four compounds of Pb, formation energies lay 0.12 eV per atom below measured enthalpies on average without the coupling, and 0.03 below with it.", "The hull is built from a list of measured and predicted phases of these elements, in the same method. Most of those were relaxed by a learned potential and then loosely by DFT, which in a few left the potential's cell as it was.", "Without spin–orbit coupling, which lowers free atoms of Tl, Pb, Bi and Po, the cohesive energy is too high.", "A label such as Pb1 counts that element's sites, in the structure's order.", "The formation energy is relative to fcc Sr (ferromagnetic in r²SCAN+rVV10, unlike the real metal; the moments lower that metal by about 8 meV per Sr atom), fcc Pb and trigonal Se.", "Our list of phases has no other structure of this formula, so none was compared.", "Without spin–orbit coupling, the gap in r²SCAN+rVV10 of a compound of Pb, Bi or Po can be far wider than the real one, as it is in PbTe and Bi₂Te₃.", "With spin–orbit coupling a gap in r²SCAN+rVV10 is usually too narrow, so it needn't be nearer the real one than the gap without."], "structure": {"cell": {"a": 7.548, "b": 13.071, "c": 7.547, "beta": 109.47}, "sites": [["Sr", "2a", 0, 0, 0], ["Pb", "2d", 0, 0.5, 0.5], ["Pb", "4g", 0, 0.3337, 0], ["Pb", "4h", 0, 0.1668, 0.5], ["Se", "4i", 0.2509, 0, 0.7501], ["Se", "8j", 0.2495, 0.3327, 0.7499]], "relaxed_in": "r²SCAN+rVV10", "before_relaxation": {"source": "a calculated one from the Alexandria database", "space_group": "C2/m", "cell": {"a": 7.629, "b": 13.211, "c": 7.627, "beta": 109.46}, "sites": [["Sr", "2a", 0, 0, 0], ["Pb", "2d", 0, 0.5, 0.5], ["Pb", "4g", 0, 0.3332, 0], ["Pb", "4h", 0, 0.1662, 0.5], ["Se", "4i", 0.2508, 0, 0.75], ["Se", "8j", 0.2497, 0.3329, 0.75]]}}, "values": {"formation_energy_eV_per_atom": -0.95, "energy_above_hull_meV_per_atom": 7, "cohesive_energy_eV_per_atom": 3.76, "band_gap_eV": 1.15, "gap_is_direct": true, "least_direct_gap_eV": 1.15, "density_g_per_cm3": 7.56, "volume_Å3_per_atom": 29.25, "magnetic_order": "none", "formation_energy_with_spin_orbit_eV_per_atom": -0.859, "band_gap_with_spin_orbit_eV": 0.64, "least_direct_gap_with_spin_orbit_eV": 0.64, "dimensions_of_bonding": 3, "is_polar": false, "nearest_neighbours_Å": {"Pb–Se": 3.07, "Sr–Se": 3.09}, "neighbours": {"Sr": "6 Se at 3.09 Å [SrSe₆ octahedron]", "Pb1": "6 Se at 3.08 Å [PbSe₆ octahedron]", "Pb2": "6 Se (2 at 3.07 and 4 at 3.08 Å) [PbSe₆ octahedron]", "Pb3": "6 Se (2 at 3.07, 2 at 3.08 and 2 at 3.09 Å) [PbSe₆ octahedron]", "Se1": "5 Pb (2 at 3.07, 1 at 3.08 and 2 at 3.09 Å) and 1 Sr at 3.09 Å", "Se2": "5 Pb (1 at 3.07 and 4 at 3.08 Å) and 1 Sr at 3.09 Å"}, "lowest_mixture_of_other_formulas": [{"formula": "PbSe", "space_group": "Fm-3m", "share_of_atoms": 0.667, "formation_energy_eV_per_atom": -0.669, "structure_is_from": "the Materials Project"}, {"formula": "SrPbSe2", "space_group": "P4/mmm", "share_of_atoms": 0.333, "formation_energy_eV_per_atom": -1.533, "structure_is_from": "Alexandria"}], "energy_above_that_mixture_meV_per_atom": 7}, "notes_on_the_results": {"notes": ["Through its 6 Se, Sr shares edges with 12 Pb, and corners with 6 Pb. Through their 6 Se, Pb1 and Pb3 each share edges with 2 Sr and 10 Pb, and corners with 2 Sr and 4 Pb (Pb–Se–Pb 180°). Through its 6 Se, Pb2 shares edges with 3 Sr and 9 Pb, and corners with 6 Pb (Pb–Se–Pb 180°).", "The relaxed crystal is itself among the listed phases, one from Alexandria.", "No moments survive from a start with parallel spins.", "The band gap is direct, at the zone-boundary point k = (0, 1, 0). Here k is in the reciprocal axes of the conventional cell."], "on_the_method": {"known_error": "On compounds with a large volume per atom in our tests, it missed measured formation enthalpies by 0.06 eV per atom and volumes by 1.7% on average. Its competing phases and elements may have used any of our builds. Put on one zero, their energies agreed within 0.13 meV per atom in nine of ten, but about one magnetic run in fifty ended in another state."}}, "run_times": {"relaxation_and_ground_state": ["The learned potential PET-MAD, first guess at the structure, which DFT may not use (12 atoms): 14 s on 4 vCPUs (AMD EPYC).", "r²SCAN+rVV10 single point, 2 runs (12 atoms, 3×3×3 k-mesh): 23 s and 35 s (spin-polarised) on 4 vCPUs (Intel Xeon).", "r²SCAN+rVV10 single point (12 atoms, 5×5×5 k-mesh): 7 s on 16 vCPUs (AMD EPYC).", "r²SCAN+rVV10 relaxation (12 atoms, 3×3×3 k-mesh, 4 steps): 5 s on 16 vCPUs (AMD EPYC).", "r²SCAN+rVV10 single point with band energies (12 atoms, 3×3×3 k-mesh, bands at 77 k-points): 11 s on 16 vCPUs (Intel Xeon).", "r²SCAN+rVV10 single point with band energies, 3 runs (12 atoms, 3×3×3 k-mesh): from 9 s (bands at 14 k-points) to 35 s (bands at 17 k-points) on 4 vCPUs, summing to 54 s.", "r²SCAN+rVV10+SOC single point with band energies, 2 runs (12 atoms, 3×3×3 k-mesh): 14 s (bands at 9 k-points) and 25 s (with a search for the band edges over many further k-points) on 16 vCPUs.", "Together these used 25 vCPU-minutes."]}}